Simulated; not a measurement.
{"material": "amorphous W₇₁Mg₂₉", "nominal_atomic_percent": {"Mg": 29.0, "W": 71.0}, "how_its_cells_were_made": "The learned potential PET-MAD-S 1.6 cooled 6 melts of about 100 atoms (starting temperature 3000 to 3300 K) at 33 to 98 K/ps, with its pressure corrected to DFT's, to 45% of their starting temperature, and then to 300 K in a few ps. VASP, in r²SCAN at one k-point, without spin, then relaxed each glass's atoms and volume at 0 K. So fast a quench leaves more disorder than a real glass has, and the composition may really crystallise or unmix.", "caution": "Some of these results are doubtful; see the notes after them.", "cell": "Number 4 of 6. One cell's values scatter about the glass's.", "atoms_in_the_cell": {"Mg": 29, "W": 71}, "structure": {"method": "A learned potential's quench, relaxed in r²SCAN by VASP.", "cubic_cell_side_angstrom": 12.092, "positions_angstrom": {"Mg": [[5.69, 8.58, 3.93], [4.72, 0.99, 11.32], [1.21, 4.95, 7.95], [11.86, 2.75, 9.49], [0.71, 5.86, 3.2], [2.1, 2.57, 6.68], [1.14, 2.07, 11.97], [3.77, 11.44, 1.43], [6.61, 10.98, 2.1], [3.05, 4.13, 1.23], [3.19, 3.22, 4.14], [4.63, 11.45, 4.22], [7.37, 2.12, 0.7], [5.09, 6.84, 6.16], [2.13, 6.91, 1.24], [2.57, 1.34, 9.33], [4.26, 4.11, 7.13], [6.06, 4.27, 4.71], [2.56, 8.28, 10.83], [7.99, 1.9, 3.43], [5.67, 1.53, 5.57], [1.5, 5.09, 11.03], [5.05, 9.78, 11.49], [4.27, 3.7, 10.45], [6.42, 10.84, 6.62], [0.74, 3.02, 2.69], [3.41, 6.13, 9.21], [4.93, 1.82, 2.35], [4.08, 8.61, 1.76]], "W": [[9.54, 8.29, 9.97], [11.58, 9.81, 8.03], [0.11, 4.2, 5.25], [12.02, 8.52, 3.23], [2.18, 11.28, 11.25], [1.22, 9.73, 1.14], [10.18, 6.53, 4.79], [1.08, 9.97, 5.79], [6.78, 4.85, 11.53], [8.35, 4.57, 1.7], [2.44, 5.62, 5.5], [11.32, 11.0, 3.18], [7.93, 5.73, 6.5], [8.0, 8.43, 5.43], [7.3, 11.82, 11.38], [4.15, 6.1, 3.24], [5.19, 1.63, 8.39], [6.02, 5.48, 8.84], [10.25, 0.41, 8.39], [7.24, 7.91, 7.91], [8.97, 10.15, 7.54], [9.91, 7.43, 7.49], [10.36, 2.08, 1.35], [9.17, 11.71, 1.47], [5.74, 4.59, 1.85], [6.98, 3.3, 7.43], [9.63, 10.81, 10.52], [7.74, 6.26, 3.78], [9.26, 2.93, 8.55], [0.17, 12.06, 9.94], [9.12, 3.66, 5.48], [9.57, 1.21, 10.96], [11.23, 2.25, 6.65], [7.04, 2.66, 10.09], [7.53, 0.43, 8.79], [10.98, 5.44, 9.98], [7.05, 9.95, 9.56], [0.32, 7.11, 5.96], [1.24, 0.37, 2.24], [10.45, 9.28, 0.86], [6.68, 7.44, 10.59], [0.77, 0.21, 7.4], [10.65, 4.97, 7.3], [3.92, 9.53, 6.37], [9.33, 3.75, 11.3], [4.62, 11.22, 8.98], [10.75, 1.64, 4.13], [4.69, 6.34, 11.87], [1.09, 0.74, 4.8], [3.42, 12.03, 6.78], [10.75, 11.69, 5.81], [11.8, 7.2, 11.91], [11.26, 4.7, 0.76], [8.43, 5.5, 9.26], [8.91, 8.96, 3.01], [0.21, 7.41, 8.98], [7.94, 9.2, 0.18], [10.54, 9.17, 5.36], [2.18, 10.37, 3.52], [6.7, 7.08, 1.43], [9.05, 6.53, 11.84], [11.59, 11.81, 0.39], [2.32, 7.87, 7.41], [8.57, 11.15, 4.44], [10.03, 6.71, 2.14], [0.04, 9.52, 10.78], [10.36, 4.2, 3.26], [8.52, 1.11, 6.33], [4.79, 8.54, 8.73], [2.12, 10.26, 8.69], [2.69, 7.94, 4.37]]}}, "density": {"method": "The volume that VASP's r²SCAN gave after the learned potential's quench.", "known_error": "Against 31 measured amorphous metals it was 3% high on average, and its root-mean-square error in a change was 9%.", "g_per_cm3": 12.9}, "resistivity": {"method": "Calculated by the Kubo–Greenwood formula, in r²SCAN without spin, by our plane-wave PAW DFT code, at 500 eV on a shifted 3×3×3 mesh. The formula's delta function is broadened to a half-width of 0.1 eV at 1/e of its height. The conductivity is averaged over the axes. The structure is VASP's relaxed one, with no thermal motion, so the temperature enters only by the Fermi function. Spin–orbit coupling, localisation beyond the cell, and a real sample's impurities, voids and surfaces are left out.", "known_error": "It narrowly missed our bar on 93 measured amorphous metals with under 40% of Mn, Fe and Co. It was about 10% low on average, and the root-mean-square error of the logarithm was 26% (32% among films), against 53% for one constant. By a split made afterwards, the 71 that are based on transition metals give 21% against 28%, with 83% of clearly different pairs in the right order, where our bar is 85%. All ten that measure over 300 µΩ cm came out at 0.4 to 0.7 of that. Only one of the 93 held nitrogen, and none was a boride or phosphide of an early transition metal.", "cautions": ["Some of these results are doubtful; see the notes after them."], "at_300_k_microohm_cm": 175.0, "at_other_broadenings_microohm_cm": {"0.05 eV": 184.0, "0.2 eV": 168.0, "0.4 eV": 162.0}, "notes_on_the_results": {"cautions": ["In this cell, the program found no broadening at which the conductivity is level at 300 K.", "Among the checked alloys that were calculated at 100 to 200 µΩ cm, one constant did as well as this method (22%), so a small difference from another such alloy may not be real."]}}, "density_of_states": {"method": "Our sums over the same levels, in r²SCAN without spin, by our plane-wave PAW DFT code, each broadened by exp(−x²/s²) with s = 0.15 eV, and counting both spins.", "known_error": "It wasn't checked against measurements. A measured Sommerfeld coefficient is larger than the bare one, by the electrons' coupling to vibrations and spins.", "at_the_fermi_level_per_ev_and_atom": 0.59}, "notes_on_the_results": {"caution": ["Some or all of this alloy's cells have partly unmixed, into domains about as wide as a cell. So the values can depend on the cell's size, and needn't be a uniform glass's."]}, "run_times": ["r²SCAN ground state and Kubo–Greenwood sums in our DFT code (100 atoms): 286 s on 16 vCPUs (AMD EPYC)."]}